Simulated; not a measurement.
{"formula": "W3Te4Se2", "space_group": "P-6m2", "property": "dielectric response", "method": {"name": "r²SCAN perturbation theory for the field, and r²SCAN+rVV10 finite displacements for the vibrations, at 0 K", "program": "dft", "known_error": "In our tests against measurements, in r²SCAN, electronic permittivities over 5, in transition metals' compounds, were typically 16% too high (12 crystals), and static ones under 20 in those compounds were 13% off (10, mostly measured at room temperature)."}, "notes": ["In our tests on crystals that have gaps under 1.5 eV and no Pb or Bi, the electronic permittivity was up to 40% off.", "The indices and the reflectance, at normal incidence, hold well below the gap and above the vibrations, and the polarisability is by Clausius and Mossotti's relation. A single permittivity is a mean over directions, and the single index and the reflectance follow from the mean electronic permittivity. The principal indices are listed lowest first, and the birefringence is their spread.", "Tensors have x along a and y in the plane of a and b, and a Born tensor is that of the atom at its site's listed position, with a row for each direction of the field. An element's sites are numbered in the structure's order.", "The listed frequencies are harmonic, at Γ and transverse, with each degenerate set given once. Stability away from Γ wasn't calculated.", "The remaining notes are on the crystal's structure and ground state.", "The ground state's two gaps alone don't show whether spin–orbit coupling has inverted the bands.", "With spin–orbit coupling a gap in r²SCAN+rVV10 is usually too narrow, unless the bands are inverted, so it needn't be nearer the real one than the gap without."], "caution": "Some of these results are doubtful; see the notes after them.", "values": {"static_permittivity": 13.6, "electronic_permittivity": 13.1, "ionic_permittivity": 0.5, "refractive_index": 3.61, "principal_refractive_indices": [2.514, 4.052, 4.052], "birefringence": 1.539, "reflectance_below_the_gap": 0.321, "electronic_polarisability_Å3_per_formula_unit": 42.4, "static_permittivity_tensor": [[17.1, 0, 0], [0, 17.1, 0], [0, 0, 6.38]], "electronic_permittivity_tensor": [[16.4, 0, 0], [0, 16.4, 0], [0, 0, 6.32]], "born_charges_e": [{"site": "W1", "mean": -0.87, "tensor": [[-0.94, 0, 0], [0, -0.94, 0], [0, 0, -0.74]]}, {"site": "W2", "mean": -2.0, "tensor": [[-2.59, 0, 0], [0, -2.59, 0], [0, 0, -0.82]]}, {"site": "Te1", "mean": 0.99, "tensor": [[1.29, 0, 0], [0, 1.29, 0], [0, 0, 0.38]]}, {"site": "Te2", "mean": 0.99, "tensor": [[1.28, 0, 0], [0, 1.28, 0], [0, 0, 0.41]]}, {"site": "Se", "mean": 0.45, "tensor": [[0.48, 0, 0], [0, 0.48, 0], [0, 0, 0.4]]}], "infrared_active_frequencies_cm-1": [19, 31, 124, 182, 202, 233, 249, 292], "permittivity_that_each_adds": [0.0, 0.0, 0.0, 0.0, 0.45, 0.03, 0.02, 0.01], "other_optical_frequencies_cm-1": [5, 25, 124, 167, 183, 202, 248, 251], "highest_polar_longitudinal_frequency_cm-1": 293}, "structure": {"cell": {"a": 3.451, "c": 21.527}, "sites": [["W", "1a", 0, 0, 0], ["W", "2h", "1/3", "2/3", 0.3166], ["Te", "2g", 0, 0, 0.2314], ["Te", "2g", 0, 0, 0.4018], ["Se", "2h", "1/3", "2/3", 0.075]], "relaxed_in": "r²SCAN+rVV10", "starting_structure": "a calculated one from the Alexandria database"}, "ground_state": {"method": "r²SCAN+rVV10", "program": "dft", "energy_above_hull_meV_per_atom": 62, "magnetic_order": "none"}, "notes_on_the_results": {"notes": ["The least direct gap is only 0.46 eV in r²SCAN+rVV10, whose gaps are usually too narrow, so the electronic permittivity and the figures that grow with it may be too large. In our tests r²SCAN's ε∞ was 7% above measurement in GaAs, but 29% in Cu₂O, whose band edge has d states.", "Of the 0.50 that the ions add to the mean permittivity, 0.45 comes from the vibration at 202 cm⁻¹ (kinetic energy 58% W and 42% Te). The polar vibrations' mean frequency, weighted by what each adds and taken over inverse squares, is 205 cm⁻¹. That leaves out those under 202 cm⁻¹, which together add under 0.01.", "The lowest optical vibration's kinetic energy is 58% Te and 42% W, and the highest one's 54% Se and 46% W.", "The lowest frequency is too near zero to tell whether the crystal would distort, since for such a vibration a real one under 20 cm⁻¹ can't be told from an imaginary one.", "In this method a strain lowers the structure's energy, so it is mechanically unstable, and these values are for it undistorted.", "Spin–orbit coupling more than halves the gap in r²SCAN+rVV10, so these values, which leave it out, may be far off.", "The remaining notes are on the crystal's structure and ground state.", "In r²SCAN+rVV10, a gap as narrow as this crystal's is often half the real one, or less."]}, "run_times": {"this_property": ["r²SCAN+rVV10 finite-difference Γ-point phonons with their ground state (9 atoms, 242 k-points): 94 s on 16 vCPUs (AMD EPYC).", "r²SCAN DFPT permittivity and Born charges with their ground state (9 atoms, 242 k-points, 1,600-point k-mesh for the field's response in a reduced basis): 3.3 min on 16 vCPUs (AMD EPYC).", "Together these used 78 vCPU-minutes."]}}